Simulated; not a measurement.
{"formula": "SrCu2Al9", "space_group": "I4_1/amd", "property": "plasma frequency and Fermi velocity", "method": {"name": "r²SCAN", "program": "The DFT code and BoltzTraP2 26.3.1", "known_error": "In our tests on 28 metals, its plasma frequencies missed the measured ones by 13% in the median and were mostly too high, most of all in the magnets Fe and FeSn, at 1.7 and 2.6 times the measured."}, "notes": ["BoltzTraP2 interpolated the bands from 2376 irreducible k-points. The sums over the Fermi surface are at 300 K, without spin–orbit coupling. The plasma frequency is Drude's, unscreened. All electrons are taken to have one mean free path λ, which isn't calculated. Correlations that make electrons heavier are left out."], "values": {"plasma_frequency_eV": 4.42, "rms_fermi_velocity_1e5_m_per_s": 5.85, "resistivity_times_mean_free_path_1e-16_ohm_m2": 16.3, "lowest_plasma_frequency_eV": 3.75, "highest_plasma_frequency_eV": 5.53, "resistivity_times_mean_free_path_along_best_axis_1e-16_ohm_m2": 11.0, "resistivity_times_mean_free_path_along_worst_axis_1e-16_ohm_m2": 21.5}, "structure": {"origin_choice": 2, "cell": {"a": 10.731, "c": 7.132}, "sites": [["Sr", "4a", 0, 0.75, 0.125], ["Cu", "8d", 0, 0, 0.5], ["Al", "4b", 0, 0.25, 0.375], ["Al", "32i", 0.1238, 0.0491, 0.1868]], "relaxed_in": "r²SCAN", "starting_structure": "a calculated one from the Alexandria database"}, "ground_state": {"method": "r²SCAN", "program": "dft", "energy_above_hull_meV_per_atom": 58, "magnetic_order": "none"}, "notes_on_the_results": {"notes": ["The plasma frequency is 3.75 eV in the ab plane and 5.53 along c, with a root mean square of 4.42. On their own k-mesh, these sums have 0.37 states per eV and atom at the Fermi level.", "The resistivity times λ is 21.5 × 10⁻¹⁶ Ω m² in the ab plane and 11.0 along c, with a harmonic mean of 16.3."]}, "run_times": {"this_property": ["r²SCAN single point with band energies, 13 runs (24 atoms, 108 k-points): from 10 s (bands at 29 k-points) to 50 s (bands at 847 k-points) on 16 vCPUs (AMD EPYC), summing to 6.3 min.", "BoltzTraP2, band interpolation and Boltzmann transport, 6 runs (24 atoms, 9 bands): from 5 s (29 irreducible k-points) to 66 s (2,376 irreducible k-points) on 4 vCPUs (Intel Xeon), summing to 1.8 min.", "Together these used 1.8 vCPU-hours."]}}